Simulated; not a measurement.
{"formula": "Cu2HgSiTe2S2", "space_group": "C2", "property": "Pockels effect", "method": {"name": "r²SCAN perturbation theory for χ⁽²⁾, the Raman tensors, the Born charges and the vibrations at Γ, in a clamped cell at 0 K and at low optical frequency", "program": "The DFT code, with our own scripts for combining those by Veithen, Gonze and Ghosez's formula", "known_error": "The error of these figures isn't known, since our tests against measurement counted no such run."}, "notes": ["Copper's filled 3d levels lie too high in r²SCAN, which often makes the gap far too narrow, so the electrons' response may be several times too large.", "The values leave out spin–orbit coupling.", "The remaining notes are on the crystal's structure and ground state.", "r²SCAN puts Cu's and Ag's filled d levels too high, so such a compound's gap is typically 0.6 to 1.1 eV too narrow, and can close."], "caution": "Some of these results are doubtful; see the notes after them.", "values": {"largest_r_pm_per_V": null, "largest_n3r_pm_per_V": null, "largest_n3r_over_the_permittivity_along_the_field_pm_per_V": null}, "structure": {"cell": {"a": 12.314, "b": 5.816, "c": 5.8, "beta": 116.01}, "sites": [["Cu", "4c", 0.2499, 0, 0.3033], ["Hg", "2a", 0, 0.5007, 0], ["Si", "2b", 0, 0.0482, 0.5], ["Te", "4c", 0.1412, 0.7927, 0.861], ["S", "4c", 0.1261, 0.2376, 0.4032]], "relaxed_in": "r²SCAN", "starting_structure": "a calculated one from the Open Quantum Materials Database"}, "ground_state": {"method": "r²SCAN", "program": "dft", "energy_above_hull_meV_per_atom": 76, "magnetic_order": "none"}, "notes_on_the_results": {"notes": ["This run failed a check, so its figures are only in these notes, as calculated, and aren't given as values. In r²SCAN the least direct gap is only 0.39 eV, under our limit of 0.7 eV, below which a response of third order depends strongly on the gap, and may not be converged.", "The electrons' response keeps r²SCAN's own gap, which is about 0.4 eV on its k-mesh, though a mesh can miss the band edges. The cell is clamped, as above its acoustic resonances, so the part that a piezoelectric strain adds is left out.", "r in pm/V, with its electrons' and its ions' parts in brackets, and x along a, y along b and z normal to both: r₃₂ = +10.6 (+6.22, +4.35), r₄₃ = +9.30 (+6.16, +3.14), r₆₃ = +3.39 (+2.16, +1.23), r₅₂ = +3.33 (+2.27, +1.06), r₁₂ = −3.09 (−3.23, +0.14), r₆₁ = −2.99 (−2.93, −0.06), and the other independent entries are smaller.", "The largest coefficient for any polarisation of the light and direction of the field is 12.6 pm/V, for light polarised at θ = 36° from z and φ = 70° from x, and a field at θ = 44° from z and φ = 81° from x. The clamped permittivity along that field is 16.4.", "Of that coefficient, taken as positive, the electrons give +7.79 pm/V and the ions +4.80. The ions' largest parts come from the vibrations at 37 cm⁻¹ (+2.07 pm/V, with its kinetic energy 58% on Hg, 22% on Te and 17% on Cu) and 42 cm⁻¹ (+1.77 pm/V, with 47% on Hg, 25% on Te and 24% on Cu).", "The electrons' refractive index n at low frequency is 3.211 for light polarised at θ = 72° from z and φ = 180° from x; 3.340 at θ = 18° from z and φ = 0° from x; 3.357 along b (x lies along a, and z is normal to a and b). A field E changes the refractive index n by −n³rE/2.", "The product n³r reaches 471 pm/V, for about the same light and field as r.", "The ratio of n³r to the clamped permittivity along the field reaches 29.0 pm/V, for light polarised at θ = 38° from z and φ = 72° from x, and a field at θ = 43° from z and φ = 67° from x. There n is 3.345, the clamped permittivity is 16.0, and r is 12.4 pm/V, of which the electrons give +7.80 pm/V and the ions +4.63. The ions' largest parts come from the vibrations at 37 cm⁻¹ (+2.09 pm/V, with its kinetic energy 58% on Hg, 22% on Te and 17% on Cu) and 42 cm⁻¹ (+1.59 pm/V, with 47% on Hg, 25% on Te and 24% on Cu)."]}, "run_times": {"this_property": ["r²SCAN DFPT Raman tensors and χ⁽²⁾ with their ground state (8 atoms, 4×4×4 k-mesh, 7×7×7 k-mesh for the density and further k-points of its own for the field's response): 24 min on 16 vCPUs (AMD EPYC).", "r²SCAN DFPT Γ-point phonons, permittivity and Born charges with their ground state (8 atoms, 216 k-points, further k-points of its own for the field's response): 2.5 min on 16 vCPUs (AMD EPYC).", "Together these used 7.2 vCPU-hours."]}}